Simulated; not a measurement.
{"formula": "Na3CoO3", "space_group": "P-1", "property": "lattice thermal conductivity", "of": {"temperature_K": 600}, "method": {"name": "the phonons' Boltzmann equation with three-phonon, four-phonon and isotope scattering but none by spins, and wave-like tunnelling between branches, on forces from r²SCAN+U", "program": "The DFT code, phono3py 4.13 and FourPhonon 1.3, with our own scripts for the force constants", "known_error": "In our tests near 300 K, some in PBEsol, crystals that were too anharmonic for this method or had imaginary modes came out at 0.3 to 4 times the measured value."}, "notes": ["The forces are those of the antiferromagnetic state that was calculated, at 0 K. Heat that the spins carry is left out, and so is their scattering of phonons. That scattering would lower the lattice's part, above all where the spins are disordered. In our test at 300 K, MnF₂, MnO and MnTe, and NiO and Fe₂O₃ with a U, came out at 0.7 to 1.4 times their measured conductivities, but Cr₂O₃ at 3.4 times.", "An element's sites are numbered in the order in which the structure lists them.", "Wavevectors q are in the reciprocal axes of the conventional cell.", "The remaining notes are on the crystal's structure and ground state.", "In our tests on oxides, the gap in r²SCAN with a U missed measured ones by 0.5 eV on average, and was about as often too wide as too narrow.", "r²SCAN+U can choose the wrong magnetic order, or give one to a crystal that really has none."], "caution": "Some of these results are doubtful; see the notes after them.", "values": {"conductivity_W_per_m_K": null}, "structure": {"cell": {"a": 5.69, "b": 5.878, "c": 6.325, "alpha": 64.38, "beta": 89.37, "gamma": 85.55}, "sites": [["Na", "2i", 0.0632, 0.245, 0.2561], ["Na", "2i", 0.357, 0.7293, 0.0201], ["Na", "2i", 0.4385, 0.7315, 0.5549], ["Co", "2i", 0.1404, 0.3086, 0.6905], ["O", "2i", 0.1945, 0.5758, 0.374], ["O", "2i", 0.2421, 0.0292, 0.6554], ["O", "2i", 0.2534, 0.4069, 0.8999]], "relaxed_in": "r²SCAN+U (U = 2.3 eV on Co)", "starting_structure": "a measured one from the Crystallography Open Database"}, "ground_state": {"method": "r²SCAN+U", "program": "dft", "energy_above_hull_meV_per_atom": 0, "magnetic_order": "antiferromagnetic"}, "notes_on_the_results": {"notes": ["The conductivity isn't settled, since in displacements as large as thermal motion's at 600 K the cubic forces are 31.3% of the harmonic ones, and we trust force constants of the lattice at rest only up to 30%. The fitted force constants give no imaginary phonon.", "Its phonons' widths are on average 8.6% of their frequencies, where we trust this perturbation theory only up to 8%. The solution itself came to 1.71 W/(m K), as a mean over directions. That and the figures below may be far off, and count as no values. In our tests, crystals that were too anharmonic mostly came out at 0.4 to 0.9 times their measured conductivities, but CuI at 4 times. The force constants were fitted to the forces in 70 randomly displaced supercells, with Born charges found by perturbation theory with PBEsol+U, on the crystal as relaxed in that, with a U of 3.32 eV on Co.", "By direction, the solution came to 1.61 W/(m K) along a, 1.80 along b and 1.72 along c, and its principal values are 1.58, 1.70 and 1.85. The lowest lies 22° from a.", "The heat capacity is 2.90 MJ/(m³ K). In displacements as large as classical thermal motion's, the cubic forces are 31% of the harmonic ones. The strongest bonds set that figure, which says little of a loosely held atom. Over all the modes, most of which carry little heat, the phonons' widths are on average 8.6% of their frequencies. Four-phonon collisions make 18% of the scattering of those that carry the heat.", "Half of the heat is carried by phonons below 61 cm⁻¹, and nine tenths below 217, in a spectrum that reaches 713 and whose widest gap runs from 547 to 617. Half is carried by free paths of over 6.8 nm, in modes that hold 0.78% of the heat capacity. Half is carried by phonons that are faster than 2.9 km/s, and half by those that live longer than 2.1 ps. These medians follow whichever modes still carry the heat, so more scattering can raise them.", "By frequency, in steps of 50 cm⁻¹ from zero, the shares of the heat are 40, 35, 8, 6, 4, 3 and 1%, with 4% above 350. By branch, counted from the lowest at each wavevector, the first 6 carry 21, 32, 23, 2, 1 and 1%, and the other 36 together 19%.", "These are the 8 modes with the largest shares of the heat on this mesh of 567 wavevectors, each with its number of equivalent wavevectors, its frequency, speed and lifetime, and their joint share: branch 2 at q = (1/9, 0, 0), ×2, 21 cm⁻¹, 3.3 km/s, 29 ps, 3.6%; branch 3 at q = (1/9, 0, 0), ×2, 35 cm⁻¹, 5.2 km/s, 7.9 ps, 2.5%; branch 3 at q = (0, 1/9, 0), ×2, 38 cm⁻¹, 5.4 km/s, 6.5 ps, 2.3%; branch 2 at q = (0, 0, 1/7), ×2, 28 cm⁻¹, 3.3 km/s, 13 ps, 2.0%; branch 3 at q = (0, 1/9, 1/7), ×2, 47 cm⁻¹, 5.6 km/s, 3.6 ps, 1.6%; branch 3 at q = (0, 0, 1/7), ×2, 46 cm⁻¹, 5.4 km/s, 3.8 ps, 1.5%; branch 2 at q = (0, 1/9, 1/7), ×2, 26 cm⁻¹, 3.2 km/s, 11 ps, 1.5%; branch 2 at q = (0, 1/9, 0), ×2, 22 cm⁻¹, 3.2 km/s, 9.9 ps, 1.2%. The modes nearest Γ also stand for the longer waves that the mesh misses, so their shares, and those of the lowest frequencies, depend on the mesh. The four-phonon rates are sampled at random, so the lifetime and share of a mode that is scattered mostly that way can be far off.", "It would be 16% higher without four-phonon scattering, the same with one isotope of each element, and the same by relaxation times, which treat every collision as resisting the flow. Tunnelling between modes gives 35% of it, or 0.60 W/(m K), which is left out of the shares of the heat above. Our own correction for the longest sound waves, which phono3py's mesh samples poorly, gives 9% of the conductivity. In grains of 100 nm, whose walls scatter every phonon, it is 1.56 W/(m K), or 91% as much. That includes 0.60 W/(m K) of tunnelling, which was calculated again with the walls' scattering added to the modes' widths. Of the heat in those grains, tunnelling aside, half is carried below 68 cm⁻¹ and nine tenths below 235, and the lowest three branches carry 73%. With tunnelling, the conductivity within such a grain is 1.44 W/(m K) along a, 1.67 along b and 1.59 along c. Tunnelling isn't calculated again for the mean values without four-phonon scattering and with one isotope of each element, but is held at 0.60 W/(m K).", "By the fitted force constants, the lowest optical mode at Γ is 114 cm⁻¹, with 75% of its kinetic energy on Na (45% on Na3 and 24% on Na2) and 17% on O; and the lowest mode of the waves that double the cell, at q = (0, 0, 1/2), is 69 cm⁻¹, moving the atoms mostly along b, with 41% of its kinetic energy on Co, 30% on Na (19% on Na3 and 10% on Na1) and 29% on O (11% on O2). A mode can be low because its atoms are heavy, so these shares needn't show which atom is held most loosely.", "At 600 K its phonons are strongly damped. Heat then also shifts their frequencies, which is left out, and can change the value by a third or more.", "A separate calculation of its harmonic spectrum, by frozen waves, found no imaginary mode at its own wavevectors.", "The remaining notes are on the crystal's structure and ground state.", "Learned potentials relaxed some other structures of this formula and put them higher, and DFT didn't calculate them, so one may still be lower."]}, "run_times": {"this_property": ["Drawing of randomly displaced supercells: 2 s on 4 vCPUs (AMD EPYC).", "r²SCAN+U single point, 74 runs (spin-polarised): from 17 s (84 atoms, 2 k-points) to 1.9 min (140 atoms, 6 k-points) on 16 vCPUs, summing to 56 min.", "PBEsol+U single point, 3 runs (28 atoms, spin-polarised): from 9 s (24 k-points) to 23 s (108 k-points) on 16 vCPUs (AMD EPYC), summing to 42 s.", "PBEsol+U search for the lowest filling of the orbitals (28 atoms, 8 k-points, spin-polarised, light settings): 19 s on 4 vCPUs (AMD EPYC).", "PBEsol+U relaxation (28 atoms, 24 k-points, spin-polarised, 5 steps): 19 s on 16 vCPUs (AMD EPYC).", "PBEsol+U single point with band energies, 2 runs (28 atoms, 108 k-points, spin-polarised): 28 s (bands at 52 k-points) and 60 s (bands at 126 k-points) on 16 vCPUs (AMD EPYC).", "PBEsol+U DFPT permittivity and Born charges with their ground state (28 atoms, 40 k-points, further k-points of its own for the field's response, spin-polarised): 95 s on 16 vCPUs (AMD EPYC).", "phono3py and FourPhonon, phonon Boltzmann transport with three-phonon scattering and randomly sampled four-phonon processes, after a fit of force constants to given forces (14 atoms, 567 three-phonon q-points): 11 min on 16 vCPUs (AMD EPYC).", "Together these used 19 vCPU-hours."]}}